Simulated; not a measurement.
{"formula": "CuAuF4", "space_group": "P-1", "property": "surface energy and band edges", "of": {"face": "(0 0 1)", "termination": "Au, with F at 1.02 Å beneath it as cut"}, "method": {"name": "r²SCAN on a slab, with HSE06 for the band edges that are marked so", "program": "dft", "known_error": "Magnets with a gap are untested, and on ten faces of other crystals ionisation energies were on average 0.8 eV too low in r²SCAN and 0.4 eV off in HSE06, and up to 1.7 and 1.1 too low."}, "notes": ["The slab was started in the crystal's magnetic order, and no other was tried at the face.", "The band edges are the crystal's own, and leave out the face's states in the gap.", "The moments are sizes, for each element's outermost atoms, however deep those lie. Each is within a sphere whose radius is about 0.4 of its atom's shortest bond, so a change in that bond at the face changes the value by that alone.", "The cut breaks 13.4 Au–F (2.07 to 2.14 Å) bonds per nm², for the two new faces together.", "The slab's atoms weren't shaken in DFT, so any distortion that orders the orbitals at the face may have been missed. In our tests with a U on six faces whose ions have a choice of orbitals, shaking lowered two surface energies, by 12 and 23%.", "The slab is bare and stoichiometric. A learned potential (PET-OMat) chose its cut and starting positions, from which r²SCAN relaxed it, with its middle held. A reconstruction may have been missed.", "The values leave out spin–orbit coupling.", "The remaining notes are on the crystal's structure and ground state.", "r²SCAN can choose the wrong magnetic order, or give one to a crystal that really has none."], "caution": "Some of these results are doubtful; see the notes after them.", "values": {"surface_energy_J_per_m2": 0.31, "ionisation_energy_eV": 7.34, "electron_affinity_eV": 6.28, "ionisation_energy_hse06_eV": 8.42, "electron_affinity_hse06_eV": 5.75, "gap_at_face_eV": 0.7, "filled_surface_states_above_valence_top_eV": 0.36, "tensile_surface_stress_averaged_over_directions_N_per_m": -1.1, "outer_atoms_move_out_from_slab_middle_A": {"Au": -1.07}, "moment_within_spheres_of_topmost_atoms_μB": {"Au": 0.54, "Cu": 0.72}, "their_moment_within_spheres_in_the_crystal_μB": {"Au": 0.51, "Cu": 0.7}}, "structure": {"cell": {"a": 5.341, "b": 5.579, "c": 6.083, "alpha": 69.4, "beta": 81.3, "gamma": 87.87}, "sites": [["Cu", "1a", 0, 0, 0], ["Cu", "1e", 0.5, 0.5, 0], ["Au", "2i", 0.2351, 0.6216, 0.5415], ["F", "2i", 0.1774, 0.9488, 0.2601], ["F", "2i", 0.2434, 0.2724, 0.825], ["F", "2i", 0.2687, 0.4474, 0.2771], ["F", "2i", 0.2753, 0.7527, 0.8265]], "relaxed_in": "r²SCAN", "starting_structure": "a calculated one from the Alexandria database", "slab": {"atoms": 72, "thickness_A": 16.9, "surface_cell": {"a": 7.58, "b": 7.87, "gamma": 92.5}}}, "ground_state": {"method": "r²SCAN", "program": "dft", "energy_above_hull_meV_per_atom": 101, "magnetic_order": "antiferromagnetic"}, "notes_on_the_results": {"notes": ["Those differ slightly, which adds to the error of any difference between the runs, and can by itself fail a check.", "Relaxing forms new Au–F bonds of 2.05 Å in place of severed ones.", "It moves Au atoms by up to 1.5 Å, so the values are of a face that has rearranged, and may no longer end as it was cut.", "The remaining notes are on the crystal's structure and ground state.", "The crystal's relaxation began in space group C2/c with 12 atoms in the primitive cell, and didn't keep that symmetry.", "Without a U, the gap in r²SCAN of a compound with moments on an open d shell can be several times too narrow."]}, "run_times": {"this_property": ["The learned potential PET-OMat, first guess at the structure, which DFT may not use (24 atoms): 7 s on 4 vCPUs (Intel Xeon).", "The learned potential PET-OMat, screening and relaxations of candidate slabs, 4 runs: from 2.1 min (at most 96 atoms, 1 face) to 15 min (at most 96 atoms, 12 faces) on 16 vCPUs, summing to 28 min.", "r²SCAN relaxation in a fixed cell (96 atoms, 4 k-points, spin-polarised, cell with vacuum, 7 steps): 60 min on 16 vCPUs (Intel Xeon).", "r²SCAN single point, 12 runs (spin-polarised): from 16 s (24 atoms, 120 k-points) to 6.1 min (120 atoms, 15 k-points, cell with vacuum) on 16 vCPUs, summing to 19 min.", "r²SCAN relaxation in a fixed cell, 5 runs (spin-polarised, cell with vacuum): from 3.7 min (48 atoms, 9 k-points, 10 steps) to 15 min (144 atoms, 6 k-points, 8 steps) on 16 vCPUs, summing to 39 min.", "r²SCAN single point with band energies, 4 runs (spin-polarised): from 7 s (24 atoms, 24 k-points, bands at 1 k-point) to 9.9 min (120 atoms, 15 k-points, bands at 17 k-points, cell with vacuum) on 16 vCPUs (AMD EPYC), summing to 21 min.", "HSE06 single point with band energies (24 atoms, 24 k-points, bands at 2 k-points, spin-polarised): 61 s on 16 vCPUs (AMD EPYC).", "HSE06 single point, 3 runs (spin-polarised, cell with vacuum): from 4.8 min (48 atoms, 9 k-points) to 16 min (96 atoms, 4 k-points) on 16 vCPUs, summing to 31 min.", "Together these used 53 vCPU-hours.", "These runs were for 3 cuts of its faces together."]}}